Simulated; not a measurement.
{"property": "adsorption energy", "adsorbate": "Mo(NtBu)2(NMe2)2", "adsorbate_name": "bis(tert-butylimido)bis(dimethylamido)molybdenum", "adsorbate_formula": "C12H30MoN4", "surface": "dried amorphous SiO₂, with strained, exposed Si and 1.4 free OH per nm²", "series": ["Adsorption of compounds of Mo on dried amorphous SiO₂, with strained, exposed Si and 1.4 free OH per nm², changing the ligands", "Adsorption of Mo(NtBu)2(NMe2)2 on amorphous SiO₂, changing how the surface is ended"], "definition": "The energy of the slab with one adsorbate, less those of the relaxed clean slab and the free adsorbate, so that a negative one means binding. It has no zero-point, thermal or spin–orbit term.", "method": "Plane-wave PAW DFT, with a dipole correction and Gaussian smearing of 0.01 eV, extrapolated to none. r²SCAN+rVV10 relaxed the slabs at a cutoff of 570 eV with the Γ point. rev-vdW-DF2, RPBE-D3, HSE06-D3 and ωB97M-V are self-consistent single points on those structures, at 510 eV (570 for ωB97M-V). D3 is the dftd3 library's, with zero damping for RPBE and Becke–Johnson damping for HSE06. The free adsorbate is in a box, at Γ, relaxed from a conformer that the learned potential OrbMol chose. The DFT code's cutoffs are the middle of a smooth edge, and its single points have its search for lower electronic states. The slab's runs have no spin, and that with the adsorbate was tested for a magnetic state.", "slab": "The slab was cut from a glass that the learned potential PET-MAD-S 1.6 quenched from the melt, and that r²SCAN+rVV10 relaxed to zero stress. Its lower part is held, and the cut bonds there are capped with H or OH. That potential chose which silanols to condense, and annealed the top, and r²SCAN+rVV10 then chose among several forms. The cell holds 2 copies of that patch, and the counts and areas in its description are for one. Its cell has 116 O, 58 Si and 16 H, and one adsorbate on one side, which is 0.34 per nm².", "search": "The learned potential PET-MAD with D3 and another learned potential proposed poses from 240 starts and 48 further moves. DFT took a few steps in 10 trials, and went on to relax 4. The search was for the whole molecule, and didn't look for its reactions, whose products may lie much lower. Starts were put in contact, so a barrier may lie between the gas and a structure here.", "known_errors": "Against 14 measured energies of small molecules on hydroxylated silica, r²SCAN+rVV10 failed our check. It missed them by 0.51 eV on average (95% of their mean), mostly binding too strongly, and changes between like cases by 0.30 eV (326%). The other methods' errors in the energies were 83% in rev-vdW-DF2, 78% in RPBE-D3, 101% in HSE06-D3 and 93% in ωB97M-V. All but one of those cases set a powder against the best site of a small patch of glass, which has deep hollows and strained Si. They leave out additions across a Si–O bond, by a rule made after the first results. On quartz, the one crystal, r²SCAN+rVV10's error was 5%. None of those adsorbates had Mo. In 76 adsorptions of molecules on silicon and, less often, its oxide and nitride, mostly weak ones, the mean differences from our values corrected to CCSD(T) were 8% (0.05 eV) for r²SCAN+rVV10, 10% for rev-vdW-DF2, 12% for ωB97M-V, 15% for RPBE-D3 and 17% for HSE06-D3. In 70 random cases, two searches that were at least as thorough as this one differed by over 0.05 eV in five (by up to 1.2 eV, or about 50%), and in a sixth only one of them found a minimum with the molecule whole. So a lower structure is missed in a few per cent or more. In 25 cases, 1.3 to 2 times the area moved the energy by 0.02 eV on average (1%), and 0.19 at most. In 27 cases on nine crystalline faces, a slab half as thick again moved it by 0.01 eV on average (1%) and 0.08 at most, but on rutile TiO₂(110) the thickness moved it by up to 0.3 eV (12%). ", "notes": ["This is one patch of 1.5 nm² of one glass, whose sites differ from each other and from other patches'. It has strained small rings, and hollows about 5 Å deep. Its two silanols are a vicinal pair, with no hydrogen bond. One top Si is strongly flattened, and may be unusually reactive.", "The energies here count from a higher, metastable form."], "in_r²SCAN+rVV10": {"geometry": {"about": "A bond here is a distance within 0.4 Å of the sum of two covalent radii, or 0.3 Å with H.", "binding": "Its Mo is bonded to 1 O of the surface; 2 of its N are each bonded to 1 Si of the surface.", "bonds_to_the_surface": {"adsorbate Mo (which had bonds to 4 N) to surface O (which had bonds to 2 Si)": {"ang": [2.09], "bond_index_ICOBI": [0.38]}, "adsorbate N (which had bonds to 2 C and 1 Mo) to surface Si (which had bonds to 4 O)": {"ang": [1.86, 1.92], "bond_index_ICOBI": [0.59, 0.59]}}, "height_of_its_lowest_N_over_the_outermost_O_ang": 0.52, "its_most_changed_bonds_free_and_adsorbed_ang": {"Mo–N": [[1.969, 2.234], [1.969, 2.203], [1.756, 1.736], [1.756, 1.743]], "C–N": [[1.447, 1.49], [1.447, 1.486], [1.447, 1.486], [1.447, 1.477]], "C–H": [[1.099, 1.087], [1.1, 1.09], [1.1, 1.091], [1.1, 1.091]]}, "largest_move_in_the_slab_but_for_H_ang": {"O": 0.41}, "shortest_distance_to_its_periodic_images_ang": 8.73}, "parts_of_the_energy_eV": {"straining_the_slab": 2.87, "straining_the_adsorbate": 1.64, "joining_the_two_in_those_shapes": -7.86}, "rVV10's_term_within_the_whole_eV": -0.79, "bader_charges_e": {"net_on_the_adsorbate's_atoms": 0.02, "at_its_closest_bonds_before_and_after": {"adsorbate Mo (which had bonds to 4 N)": [2.28, 2.29], "surface O (which had bonds to 2 Si)": [-1.66, -1.55], "adsorbate N (which had bonds to 2 C and 1 Mo)": [-1.19, -1.38], "surface Si (which had bonds to 4 O)": [3.31, 3.31]}}, "dipole_of_the_free_adsorbate_debye": 0.07, "shift_of_the_vacuum_level_on_adsorption_eV": -1.03, "structure": {"about": "In Å, from the slab's nearest atom, with z along the outward normal.", "cell_ang": [[16.904, 0.0, 0.0], [-0.008, 17.164, 0.0], [0.0, 0.0, 34.0]], "adsorbate": ["Mo -0.17 1.46 2.70", "C -3.77 2.26 4.11", "C -3.01 0.94 3.92", "C -3.91 -0.05 3.17", "C -2.58 0.37 5.27", "N -1.85 1.22 3.10", "H -4.05 2.68 3.14", "H -3.15 2.99 4.65", "H -4.67 2.08 4.69", "H -3.41 -1.01 3.04", "H -4.82 -0.23 3.74", "H -4.17 0.34 2.19", "H -1.93 1.07 5.79", "H -2.04 -0.57 5.13", "H -3.46 0.17 5.89", "C 1.25 -0.24 5.90", "C 1.56 1.14 5.33", "C 1.13 2.22 6.33", "C 3.06 1.27 5.03", "N 0.82 1.32 4.11", "H 0.19 -0.34 6.12", "H 1.53 -1.03 5.20", "H 1.81 -0.40 6.83", "H 1.38 3.22 5.96", "H 0.06 2.17 6.51", "H 1.65 2.07 7.28", "H 3.38 0.51 4.32", "H 3.64 1.15 5.95", "H 3.29 2.25 4.60", "C 1.75 -0.79 1.93", "N 0.31 -0.48 1.77", "C -0.49 -1.62 2.26", "H 2.02 -1.63 1.27", "H 2.36 0.07 1.65", "H 1.95 -1.07 2.96", "H -1.53 -1.48 1.99", "H -0.40 -1.69 3.35", "H -0.14 -2.55 1.81", "C -1.28 4.42 2.64", "N -0.06 3.65 2.26", "C 1.06 4.26 3.03", "H -2.15 4.01 2.16", "H -1.15 5.46 2.33", "H -1.40 4.39 3.72", "H 1.96 3.67 2.94", "H 0.77 4.31 4.08", "H 1.26 5.27 2.66"], "nearest_atoms_of_the_slab": ["Si 0.00 0.00 0.00", "Si 0.24 3.27 0.41", "O 0.48 1.65 0.72", "O -1.52 3.11 0.28", "O 1.89 3.73 0.60", "O -0.19 -1.63 -0.53", "O -4.02 2.17 0.44", "O 2.96 6.08 0.95", "H -5.00 -1.77 0.70", "O -1.63 0.51 0.02", "O 1.36 0.21 -0.96", "O -1.14 -5.21 0.89", "Si 3.13 4.65 0.19", "Si -2.49 1.92 -0.19", "O -5.41 -2.53 1.12", "O 5.29 1.66 1.42", "O 0.21 -4.27 -1.06", "H 3.34 6.85 0.53", "O 1.90 -2.54 -1.99", "Si 0.33 -2.73 -1.59", "O 0.25 3.81 -1.18", "O 4.58 4.02 0.64", "Si 0.19 -5.54 -0.06", "Si -5.34 2.65 -0.43", "H 5.99 1.08 1.72", "O -6.73 2.89 0.45"]}}, "orbital_levels_from_the_vacuum_eV": {"about": "A thin slab's edges differ from a thick crystal's, and may be those of either face. An empty level within 1.2 eV of the vacuum is left out.", "r²SCAN+rVV10": {"clean_slab_over_the_whole_zone": {"highest_filled": -8.0, "lowest_empty": -2.19}, "free_adsorbate": {"highest_filled": -4.57}, "with_the_adsorbate_on_the_mesh": {"highest_filled": -5.99, "lowest_empty": -2.37, "shares_of_those_on_the_adsorbate": [0.93, 0.97]}}, "HSE06": {"clean_slab_over_the_whole_zone": {"highest_filled": -8.93, "lowest_empty": -2.01}, "free_adsorbate": {"highest_filled": -5.13}, "with_the_adsorbate_on_the_mesh": {"highest_filled": -6.62, "lowest_empty": -1.98, "shares_of_those_on_the_adsorbate": [0.94, 0.97]}}}, "runs_below": "They are those on the slab with its adsorbate, and any that ran out of memory. The references' had like inputs, and are left out with their warnings. The first steps were stopped after six on purpose, which the DFT code can call a failure.", "run_times": ["relaxations with a learned potential, and not DFT (237 atoms): 88 s on one shared H100.", "search for poses with the learned potential PET-MAD-S 1.6.0 and D3 (237 atoms): 6,494 s on 16 vCPUs (AMD EPYC).", "run in the DFT code that needed more memory, 11 runs: 31 to 128 s each on 8 vCPUs (AMD EPYC, Intel Xeon).", "r²SCAN+rVV10 first steps from several poses in the DFT code, 3 runs (237 atoms): 649 to 2,522 s each on 16 vCPUs (AMD EPYC, Intel Xeon).", "r²SCAN+rVV10 relaxation, 4 runs (237 atoms): 217 to 840 s each on 16 vCPUs (AMD EPYC).", "run in the DFT code that needed more memory, 4 runs: 225 to 2,191 s each on 16 vCPUs (AMD EPYC, Intel Xeon).", "r²SCAN+rVV10 single point, 2 runs (237 atoms): 421 to 495 s each on 32 vCPUs (Intel Xeon).", "rev-vdW-DF2 and RPBE single points (237 atoms): 69 s on 16 vCPUs (AMD EPYC).", "HSE06 single point (237 atoms): 542 s on 16 vCPUs (AMD EPYC).", "ωB97M-V single point (237 atoms): 1,609 s on 32 vCPUs (AMD EPYC)."]}